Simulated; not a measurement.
{"formula": "CsKPtP2", "space_group": "Cmcm", "property": "Bader charges", "method": {"name": "r²SCAN+rVV10, with Bader's analysis of the density", "program": "our DFT code", "known_error": "In our tests on over 100 crystals, our DFT code's and VASP's mean charges of an element differed by 0.01 e in the median, and by about 0.3 e at most, in perchlorates, where our DFT code's match a calculation with all the electrons."}, "notes": ["A Bader charge is not an oxidation state: in a salt it's usually smaller, and in an alloy it also counts how the atoms share the space.", "Our own script averages the atoms' charges, and gives any maximum of the density on a bond between two like atoms of a non-metal or metalloid to those atoms.", "The values leave out spin–orbit coupling."], "caution": "The crystal's structure or ground state is in some doubt; see the notes after the results.", "structure": {"cell": {"a": 6.756, "b": 13.283, "c": 6.165}, "sites": [["Cs", "4c", 0, 0.4025, 0.25], ["K", "4c", 0, 0.7886, 0.25], ["Pt", "4a", 0, 0, 0], ["P", "8g", 0.1615, 0.1115, 0.25]], "relaxed_in": "r²SCAN+rVV10", "starting_structure": "a calculated one, made by putting other elements into a structure from the Materials Project or the Crystallography Open Database and relaxing it with the learned potential PET-OMat"}, "values": {"mean_charges_e": {"Cs": 0.74, "K": 0.78, "Pt": -0.44, "P": -0.54}, "mean_basin_volumes_Å3": {"Cs": 36.3, "K": 20.8, "Pt": 23.7, "P": 28.7}}, "ground_state": {"method": "r²SCAN+rVV10", "program": "our DFT code", "energy_above_hull_meV_per_atom": 0, "magnetic_order": "none"}, "notes_on_the_results": {"notes": ["The remaining notes are on the crystal's structure and ground state.", "At its size, the gap in r²SCAN+rVV10 is typically 20 to 40% too narrow, by our tests, and can be under half the real one."]}, "run_times": {"this_property": ["Our DFT code, r²SCAN+rVV10 single point with Bader charges (10 atoms, 128 k-points): 41 s on 4 vCPUs (Intel Xeon)."]}}